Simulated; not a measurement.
{"formula": "HfNiSn", "space_group": "F-43m", "property": "the elastic constants, and the bulk, shear and Young's moduli", "method": {"name": "small strains, starting from the crystal as relaxed in LAK", "program": "VASP 6.6.1", "run_in": "LAK", "as_run": ["VASP strained the relaxed crystal, in LAK."], "in_general": "The cell is strained slightly along each independent direction, its atoms are relaxed, and the elastic constants are read from the stresses, in the ground state's own method and magnetic order. The moduli are Hill's means for a dense polycrystal at 0 K. They say how a perfect crystal gives at first, and nothing of when it yields or breaks. Our DFT code, VASP or ABINIT gives the forces and stresses, and our own scripts fit the constants to them. Outside our DFT code they also relax the atoms, and they correct VASP's stress for its cutoff."}, "notes": ["VASP strained the relaxed crystal, in LAK."], "values": {"bulk_modulus_in_GPa": 122, "shear_modulus_in_GPa": 80, "Young's_modulus_in_GPa": 198}, "structure": {"cell": {"a": 6.169}, "sites": [["Hf", "4a", 0, 0, 0], ["Ni", "4c", 0.25, 0.25, 0.25], ["Sn", "4b", 0.5, 0.5, 0.5]], "relaxed_in": "LAK", "starting_structure": "a calculated one from the Materials Project"}, "notes_on_the_results": {"notes": ["Elastic constants in GPa (atoms relaxed under strains of about 1%): C₁₁ = 245, C₁₂ = 60.9, C₄₄ = 73.4.", "A polycrystal, by Hill's mean: bulk modulus 122 GPa, shear modulus 80.4 GPa, Young's modulus 198 GPa, Poisson's ratio 0.23."]}, "run_times": {"this_calculation": ["The learned potential PET-OMat, finite-difference Hessian to precondition DFT's relaxation, 2 runs (3 atoms): 10 to 11 s each on 4 vCPUs (AMD EPYC).", "VASP, LAK relaxation in a fixed cell for the elastic constants, 2 runs (3 atoms, 1,024 k-points, 3 steps): 4.4 to 6.5 min each on 16 vCPUs.", "Together these used 2.9 vCPU-hours."]}}